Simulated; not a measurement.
{"formula": "CrTi2Te4", "space_group": "C2/m", "property": "magnetic moments under pressure", "method": {"name": "r²SCAN, from cells of slightly less and more volume with the shape and atoms relaxed, at 0 K", "program": "dft", "known_error": "In our tests of r²SCAN on three strongly magnetic metals, the net moment's fall with pressure was within 12% of the measured one in two of them, but three times too small in YFe₂, and in 29 crystals whose d ln m/d ln V was 1 or more, another meta-GGA found no magnetic order in half, and typically differed by a factor of two in the rest."}, "notes": ["The values leave out spin–orbit coupling.", "The remaining notes are on the crystal's structure and ground state.", "r²SCAN can give a metal moments that are too large, or that the real one lacks, and can choose the wrong order."], "caution": "The crystal's structure or ground state is in some doubt; see the notes after the results.", "structure": {"cell": {"a": 14.514, "b": 3.891, "c": 7.012, "beta": 116.44}, "sites": [["Cr", "2a", 0, 0, 0], ["Ti", "4i", 0.2559, 0, 0.2986], ["Te", "4i", 0.1109, 0, 0.45], ["Te", "4i", 0.3636, 0, 0.0231]], "relaxed_in": "r²SCAN", "starting_structure": "a calculated one from the Materials Project"}, "values": {"log_moment_slope_with_log_volume": 0.26, "hydrostatic_bulk_modulus_GPa": 51.6}, "ground_state": {"method": "r²SCAN", "program": "dft", "energy_above_hull_meV_per_atom": 0, "magnetic_order": "ferromagnetic"}, "notes_on_the_results": {"notes": ["With 2% less and more volume (steps of 0.02 in ln V), and the shape and atoms relaxed, in the same magnetic order, the pressure changes by +1.09 and −0.98 GPa, which is a bulk modulus of 51.6 GPa. Each 1% of volume changes a by 0.35%, b by 0.33% and c by 0.33%, and the angles too.", "The integral of the spin density's size, which is 1.02 μB per atom, changes by −0.52% when squeezed and by +0.52% when stretched, so d ln m/d ln V is 0.26. The net moment doesn't change.", "The remaining notes are on the crystal's structure and ground state.", "Learned potentials relaxed some other structures of this formula and put them higher, and DFT didn't calculate them, so one may still be lower."]}, "run_times": {"this_property": ["r²SCAN relaxation in a fixed cell, 7 runs (7 atoms, 512 k-points, spin-polarised): from 25 s (2 steps) to 58 s (4 steps) on 16 vCPUs (AMD EPYC), summing to 4.9 min."]}}